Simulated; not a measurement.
{"formula": "Na3Sr2NpO6", "space_group": "C2/m", "property": "magnetic ground state among collinear orders", "method": {"name": "r²SCAN", "program": "dft", "known_error": "On compounds of Ce, Yb and the actinides in our tests, it told rightly whether a magnet has a net moment or is an antiferromagnet in 29 of 41, and gave moments to 30 of 43 that have no magnetic order."}, "notes": ["The moments are spins alone, and a site's is that within a sphere whose radius is about 0.4 of its atom's shortest bond.", "A label such as O1 counts that element's sites, in the structure's order.", "The values with spin–orbit coupling rest on a further run, with no atom moved and the spins started along c. All the others leave it out. A small change in an actinide's spin doesn't show that the coupling matters little.", "A partly filled 5f shell has several states in r²SCAN, and a calculation can end in one that is up to 0.1 eV per atom above the lowest, with another gap and another ranking of the magnetic orders.", "The moments on neptunium are the spins alone, without the orbital moment, which opposes the spin and is usually as large or larger. The real moments on neptunium, and their order, may be quite different, or they may vanish.", "r²SCAN puts the filled 5f levels of neptunium too high and the empty ones too low, so the real gap may be much wider than r²SCAN's, as it was by 1.5 to 2 eV in our tests of three dioxides.", "With spin–orbit coupling a gap in r²SCAN is usually too narrow, so it needn't be nearer the real one than the gap without."], "caution": "Some of these results are doubtful; see the notes after them.", "structure": {"cell": {"a": 6.171, "b": 10.715, "c": 5.875, "beta": 110.31}, "sites": [["Na", "2a", 0, 0, 0], ["Na", "4g", 0, 0.3456, 0], ["Sr", "4h", 0, 0.1681, 0.5], ["Np", "2d", 0, 0.5, 0.5], ["O", "4i", 0.2773, 0, 0.7112], ["O", "8j", 0.2202, 0.3548, 0.7227]], "relaxed_in": "r²SCAN", "starting_structure": "a calculated one from the Alexandria database"}, "values": {"magnetic_order": "ferromagnetic", "kind_of_order_is_decided_in_this_method": false, "net_moment_μB_per_formula_unit": 2.0, "magnetisation_T": 0.13, "site_moments_μB": {"Np": 1.83, "O1": -0.04, "O2": -0.03}, "with_spin_orbit": {"sizes_of_spin_moments_μB": {"Np": 1.69}, "net_spin_moment_μB_per_formula_unit": 1.88}, "without_it_on_the_same_k_points": {"sizes_of_spin_moments_μB": {"Np": 1.83}, "net_spin_moment_μB_per_formula_unit": 2.0}, "list_of_orders": [{"order": "parallel spins", "energy_meV_per_magnetic_atom": 0}, {"order": "spins opposed in all of the Np–Np pairs at 5.87 Å, none at 6.18 Å and all at 6.89 Å", "energy_meV_per_magnetic_atom": 0.3}, {"order": "spins opposed in none of the Np–Np pairs at 5.87 Å, 2/3 at 6.18 Å and all at 6.89 Å", "energy_meV_per_magnetic_atom": 0.3}, {"order": "spins opposed in all of the Np–Np pairs at 5.87 Å, 2/3 at 6.18 Å and none at 6.89 Å", "energy_meV_per_magnetic_atom": 0.4}]}, "ground_state": {"method": "r²SCAN", "program": "dft", "energy_above_hull_meV_per_atom": 17}, "notes_on_the_results": {"notes": ["By their coarse meshes of k-points, the list's energies can be several meV off.", "The lowest orders that were compared lie within 1 meV per magnetic atom of each other, so in this method the crystal would order only below about 10 K, if at all, unless other pairs of spins couple more strongly.", "The magnetic order is undecided, since the lowest states are too close to rank with confidence. One of them has opposed spins and no net moment, and the values are for another.", "This is the lowest state found from seven collinear starts. The list's distances and energies, per Np, are from rougher runs with fewer k-points, on the structure relaxed from parallel spins. With the full k-points, and relaxed only where that promised a gain, the best other state lies 0.3 meV per Np higher. In the rougher runs, an opposed order at +0.4 meV per Np has a gap in r²SCAN that is 0.09 eV wider than parallel spins'. The list leaves out further states, from +0.6 up."]}}